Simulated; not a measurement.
{"formula": "Ni5As", "space_group": "C2/m", "property": "altermagnetism and spin splitting", "method": {"name": "r²SCAN", "program": "dft", "known_error": "Its classing of a given order agreed with a second analysis for all 137 antiferromagnets in our tests, so it is as sure as the calculated order and structure."}, "caution": "The crystal's structure or ground state is in some doubt; see the notes after the results.", "structure": {"cell": {"a": 5.042, "b": 6.981, "c": 7.563, "beta": 95}, "sites": [["Ni", "4g", 0, 0.2041, 0], ["Ni", "4i", 0.2552, 0, 0.5104], ["Ni", "4i", 0.3176, 0, 0.8463], ["Ni", "8j", 0.019, 0.2412, 0.6662], ["As", "4i", 0.2396, 0, 0.1942]], "relaxed_in": "r²SCAN", "starting_structure": "a calculated one, made by putting other elements into a structure from the Materials Project or the Crystallography Open Database and relaxing it with the learned potential PET-OMat"}, "values": {"is_altermagnet": false, "largest_spin_moment_within_a_sphere_μB": 0.53}, "ground_state": {"method": "r²SCAN", "program": "dft", "energy_above_hull_meV_per_atom": 63, "magnetic_order": "antiferromagnetic", "kind_of_order_is_decided_in_this_method": false}, "notes_on_the_results": {"notes": ["In the calculated order, spins are parallel out to 5.04 Å, and opposed in all of the Ni4–Ni4 pairs at 5.07 Å and in all at 5.37 Å. That leaves out the Ni atoms with smaller moments. An element's sites are numbered as they come in the structure. The real crystal's pattern can be another.", "It isn't an altermagnet, since a translation takes one spin's atoms to the other's, which makes the two spins' bands the same at every k-point. None of the orders that were searched is one.", "The remaining notes are on the crystal's structure and ground state.", "The magnetic order is undecided, since the lowest states are too close to rank with confidence. DFT often gives a metal weak moments that the real one lacks, so this one's may not be real."]}}